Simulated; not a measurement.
{"formula": "La2Pt4AuAl3", "space_group": "P-4m2", "property": "Bader charges", "method": {"name": "r²SCAN, with Bader's analysis of the density", "program": "our DFT code", "known_error": "In our tests on over 100 crystals, our DFT code's and VASP's mean charges of an element differed by 0.01 e in the median, and by about 0.3 e at most, in perchlorates, where our DFT code's match a calculation with all the electrons."}, "notes": ["Sites are numbered by element in the order of the structure's list, and are given only where an element's atoms differ by 0.05 e or more.", "A Bader charge is not an oxidation state: in a salt it's usually smaller, and in an alloy it also counts how the atoms share the space.", "Our own script averages the atoms' charges, and gives any maximum of the density on a bond between two like atoms of a non-metal or metalloid to those atoms.", "Electrons between the atoms, as in an electride, count as an atom's unless the density has a maximum there.", "The values leave out spin–orbit coupling."], "structure": {"cell": {"a": 4.172, "c": 11.329}, "sites": [["La", "2g", 0, 0.5, 0.2554], ["Pt", "1a", 0, 0, 0], ["Pt", "1b", 0.5, 0.5, 0], ["Pt", "2g", 0, 0.5, 0.6591], ["Au", "1c", 0.5, 0.5, 0.5], ["Al", "1d", 0, 0, 0.5], ["Al", "2g", 0, 0.5, 0.8784]], "relaxed_in": "r²SCAN", "starting_structure": "a calculated one from the Alexandria database"}, "values": {"mean_charges_e": {"La": 1.65, "Pt": -1.93, "Au": -0.78, "Al": 1.74}, "charges_of_unlike_sites_e": {"Pt1": -1.89, "Pt2": -1.89, "Pt3": -1.97, "Al1": 1.37, "Al2": 1.92}, "mean_basin_volumes_Å3": {"La": 20.7, "Pt": 27.3, "Au": 22.9, "Al": 7.9}}, "ground_state": {"method": "r²SCAN", "program": "our DFT code", "energy_above_hull_meV_per_atom": 66, "magnetic_order": "none"}, "run_times": {"this_property": ["Our DFT code, r²SCAN single point with Bader charges (10 atoms, 432 k-points): 31 s on 4 vCPUs (AMD EPYC)."]}}